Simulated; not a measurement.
{"formula": "Ag2S2O7", "space_group": "P-1", "property": "large polarons", "method": {"name": "r²SCAN, by Fröhlich's model and Feynman's solution of it, from the band masses, the Born charges and the vibrations at Γ", "program": "dft", "known_error": "In our tests on six simple semiconductors and halides, the electrons' coupling lay within 20% of the value that follows from measurements in five (listed by Devreese, arXiv:cond-mat/0004497) and was half of it in CuCl (whose measured phonon we took from memory), and holes, edges of d or f bands and compounds of Pb, Bi or Po weren't tested."}, "notes": ["Masses are in electron masses, at the polar phonons' energy from each band edge, and α is the Fröhlich coupling. The model leaves out short-range forces, which can trap a carrier whatever its α.", "Here k is in the reciprocal vectors of the cell that is given.", "The remaining notes are on the crystal's structure and ground state.", "r²SCAN puts Cu's and Ag's filled d levels too high, so such a compound's gap is typically 0.8 to 1.5 eV too narrow, and can close."], "values": {"electron_frohlich_coupling": 3.42, "electron_polaron_binding_meV": 119, "electron_polaron_mass_m_e": 1.1, "hole_frohlich_coupling": 12.1, "hole_polaron_binding_meV": null, "hole_polaron_mass_m_e": null, "mean_longitudinal_polar_phonon_meV": 33}, "structure": {"cell": {"a": 6.783, "b": 6.818, "c": 6.924, "alpha": 87.13, "beta": 63.37, "gamma": 85.08}, "sites": [["Ag", "2i", 0.2022, 0.3806, 0.2889], ["Ag", "2i", 0.205, 0.8697, 0.9328], ["S", "2i", 0.2895, 0.3759, 0.777], ["S", "2i", 0.3012, 0.8766, 0.3793], ["O", "2i", 0.1431, 0.9025, 0.6031], ["O", "2i", 0.1612, 0.4405, 0.663], ["O", "2i", 0.1804, 0.2393, 0.9578], ["O", "2i", 0.2374, 0.7498, 0.2573], ["O", "2i", 0.3836, 0.5313, 0.8376], ["O", "2i", 0.3941, 0.0557, 0.2632], ["O", "2i", 0.4931, 0.2481, 0.5909]], "relaxed_in": "r²SCAN", "starting_structure": "a calculated one from the Materials Project"}, "ground_state": {"method": "r²SCAN", "program": "dft", "energy_above_hull_meV_per_atom": 0, "magnetic_order": "none"}, "notes_on_the_results": {"notes": ["ε∞ is 3.03 and ε₀ is 8.47, and 1/ε∞ − 1/ε₀, as a mean over directions, is 0.211. The longitudinal polar modes that screen most lie between 11 and 159 meV. One mean stands for them only roughly.", "Electrons, at Γ: the conductivity mass is 0.51, and α uses ⟨√m⟩² = 0.50. Summed over the polar modes, α is 3.42, and with a mean phonon of 33 meV the length √(ħ/2mω) is 15.1 Å. The polaron is bound by 119 meV, and its mass is 1.1.", "Holes, at the zone-boundary point k = (0.5, 0, 0.5): the conductivity mass is 5.1, and α uses ⟨√m⟩² = 6.3. Summed over the polar modes, α is 12.07, and with a mean phonon of 34 meV the length √(ħ/2mω) is 4.2 Å. The polaron is bound by 618 meV, and its mass is 2700. With the band's anisotropy, the coupling adds to the polaron's mass, to first order, as α = 17.64 would in a round band. By direction and band, the masses run from about 1.8 to 24 or more, so one mass stands for them only roughly. The polaron's binding and mass count as no value, since so strongly coupled a carrier may well trap itself and hop, which a large polaron's model doesn't describe. Many carriers would lie further from the edge than the band was followed, so the conductivity mass and the polaron's mass are rough.", "Each band within 0.12 eV of an edge is calculated out to 0.4 Å⁻¹ from it, and interpolated smoothly between the calculated directions. The conductivity mass is from the carriers' mean squared speed in those bands, by Boltzmann's weights. Their kT is set to two fifths of the phonons' energy, so that a parabolic band's current would be carried at that energy.", "For the coupling and the range of masses, a band is taken as a parabola in each direction, which understates α and the polaron's mass where it flattens further out. Where it doesn't reach the phonons' energy, the parabola is fitted where it comes nearest to that, and is rough. In the coupling, a split-off band counts by its Boltzmann factor at 300 K, or is left out if it's over 0.04 eV away and flat in some direction. A polaron's mass is the conductivity mass times the factor that Feynman's whole solution gives for the ellipsoid that best fits its band."]}, "run_times": {"this_property": ["r²SCAN DFPT Γ-point phonons, permittivity and Born charges with their ground state (22 atoms, 36 k-points, further k-points of its own for the field's response): 76 s on 16 vCPUs (AMD EPYC).", "r²SCAN single point with band energies, 4 runs (22 atoms, 36 k-points): from 5 s (bands at 15 k-points) to 21 s (bands at 189 k-points) on 16 vCPUs (AMD EPYC), summing to 51 s.", "r²SCAN single point with band energies, 4 runs (22 atoms, 36 k-points): from 14 s (bands at 7 k-points) to 29 s (bands at 15 k-points) on 4 vCPUs, summing to 88 s.", "Together these used 40 vCPU-minutes."]}}